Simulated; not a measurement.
{"formula": "Ba2Cu3VS6", "space_group": "C2/c", "property": "shifts of the vibrations at Γ with pressure", "method": {"name": "harmonic modes at Γ, from force constants by perturbation theory in r²SCAN, in cells with 2% less and more volume, with the shape and atoms relaxed", "program": "The DFT code, with our own scripts for the modes and their slopes", "known_error": "In our tests on 14 insulators without moments, half of 62 measured slopes, all under 10 cm⁻¹ per GPa, were met within 0.4, and nine in ten within 1.1."}, "notes": ["A Grüneisen parameter is −d ln ν/d ln V, and a slope is that times the frequency over the bulk modulus, both at zero pressure and 0 K.", "Under 50 cm⁻¹ neither a Grüneisen parameter nor a slope counts as a value, since a small error in the forces can change them much.", "In our tests, two codes' Grüneisen parameters differed by up to 0.15 for lines above 170 cm⁻¹, and mostly by up to 0.4 for those from 90 to 150, and none under 90 was compared. For a line near 90 cm⁻¹ that pressure softens fast, they were −5.9 and −4.4.", "Polar modes are taken at their transverse frequencies.", "The cell's angles change too, so the axes' changes needn't add up to the volume's.", "The remaining notes are on the crystal's structure and ground state.", "r²SCAN puts Cu's and Ag's filled d levels too high, so such a compound's gap is typically 0.6 to 1.1 eV too narrow, and can close."], "caution": "Some of these results are doubtful; see the notes after them.", "values": {"highest_mode_slope_cm-1_per_GPa": 5.3, "highest_mode_gruneisen_parameter": 0.43, "least_gruneisen_parameter_of_modes_from_50_cm-1": 0.28, "modes": [{"frequency_cm-1": 40, "symmetry": "Bg", "allowed_in": "Raman", "gruneisen_parameter": null, "slope_cm-1_per_GPa": null, "kinetic_energy_and_motion": "Ba 71%, S 21%"}, {"frequency_cm-1": 44, "symmetry": "Bg", "allowed_in": "Raman", "gruneisen_parameter": null, "slope_cm-1_per_GPa": null, "kinetic_energy_and_motion": "S 45%, Cu 33%, Ba 19%"}, {"frequency_cm-1": 44, "symmetry": "Bu", "allowed_in": "infrared", "gruneisen_parameter": null, "slope_cm-1_per_GPa": null, "kinetic_energy_and_motion": "Ba 40%, Cu 32%, S 26%"}, {"frequency_cm-1": 45, "symmetry": "Au", "allowed_in": "infrared", "gruneisen_parameter": null, "slope_cm-1_per_GPa": null, "kinetic_energy_and_motion": "Ba 78%"}, {"frequency_cm-1": 52, "symmetry": "Bu", "allowed_in": "infrared", "gruneisen_parameter": 3.1, "slope_cm-1_per_GPa": 4.1, "kinetic_energy_and_motion": "Ba 49%, Cu 38%"}, {"frequency_cm-1": 53, "symmetry": "Ag", "allowed_in": "Raman", "gruneisen_parameter": 3.5, "slope_cm-1_per_GPa": 4.7, "kinetic_energy_and_motion": "Ba 76%, Cu 18%"}, {"frequency_cm-1": 54, "symmetry": "Bg", "allowed_in": "Raman", "gruneisen_parameter": 2.2, "slope_cm-1_per_GPa": 3.0, "kinetic_energy_and_motion": "Ba 57%, Cu 32%"}, {"frequency_cm-1": 54, "symmetry": "Ag", "allowed_in": "Raman", "gruneisen_parameter": 1.8, "slope_cm-1_per_GPa": 2.5, "kinetic_energy_and_motion": "Ba 91%"}, {"frequency_cm-1": 56, "symmetry": "Au", "allowed_in": "infrared", "gruneisen_parameter": 2.5, "slope_cm-1_per_GPa": 3.6, "kinetic_energy_and_motion": "Cu 49%, Ba 43%"}, {"frequency_cm-1": 62, "symmetry": "Bu", "allowed_in": "infrared", "gruneisen_parameter": 3.8, "slope_cm-1_per_GPa": 6.0, "kinetic_energy_and_motion": "Ba 59%, S 23%, Cu 17%"}, {"frequency_cm-1": 65, "symmetry": "Bg", "allowed_in": "Raman", "gruneisen_parameter": 2.9, "slope_cm-1_per_GPa": 4.8, "kinetic_energy_and_motion": "Ba 62%, S 19%, Cu 18%"}, {"frequency_cm-1": 69, "symmetry": "Ag", "allowed_in": "Raman", "gruneisen_parameter": 2.3, "slope_cm-1_per_GPa": 4.0, "kinetic_energy_and_motion": "Ba 79%, Cu 18%"}, {"frequency_cm-1": 75, "symmetry": "Au", "allowed_in": "infrared", "gruneisen_parameter": 2.6, "slope_cm-1_per_GPa": 5.0, "kinetic_energy_and_motion": "Ba 51%, Cu 31%, S 16%"}, {"frequency_cm-1": 75, "symmetry": "Bg", "allowed_in": "Raman", "gruneisen_parameter": 2.1, "slope_cm-1_per_GPa": 4.1, "kinetic_energy_and_motion": "Cu 45%, S 33%, Ba 18%"}, {"frequency_cm-1": 79, "symmetry": "Ag", "allowed_in": "Raman", "gruneisen_parameter": 2.0, "slope_cm-1_per_GPa": 4.0, "kinetic_energy_and_motion": "Cu 65%, Ba 30%"}, {"frequency_cm-1": 80, "symmetry": "Bu", "allowed_in": "infrared", "gruneisen_parameter": 1.2, "slope_cm-1_per_GPa": 2.5, "kinetic_energy_and_motion": "Cu 67%, S 23%"}, {"frequency_cm-1": 84, "symmetry": "Ag", "allowed_in": "Raman", "gruneisen_parameter": 1.4, "slope_cm-1_per_GPa": 3.0, "kinetic_energy_and_motion": "Cu 70%, S 20%"}, {"frequency_cm-1": 85, "symmetry": "Au", "allowed_in": "infrared", "gruneisen_parameter": 2.0, "slope_cm-1_per_GPa": 4.4, "kinetic_energy_and_motion": "Ba 63%, Cu 36%"}, {"frequency_cm-1": 85, "symmetry": "Bu", "allowed_in": "infrared", "gruneisen_parameter": 2.3, "slope_cm-1_per_GPa": 4.9, "kinetic_energy_and_motion": "S 47%, Ba 32%, Cu 18%"}, {"frequency_cm-1": 88, "symmetry": "Ag", "allowed_in": "Raman", "gruneisen_parameter": 2.3, "slope_cm-1_per_GPa": 5.2, "kinetic_energy_and_motion": "S 48%, Cu 34%"}, {"frequency_cm-1": 89, "symmetry": "Bg", "allowed_in": "Raman", "gruneisen_parameter": 1.6, "slope_cm-1_per_GPa": 3.6, "kinetic_energy_and_motion": "Cu 52%, S 30%"}, {"frequency_cm-1": 91, "symmetry": "Bg", "allowed_in": "Raman", "gruneisen_parameter": 1.4, "slope_cm-1_per_GPa": 3.3, "kinetic_energy_and_motion": "Cu 57%, S 24%, Ba 18%"}, {"frequency_cm-1": 92, "symmetry": "Bu", "allowed_in": "infrared", "gruneisen_parameter": 1.6, "slope_cm-1_per_GPa": 3.6, "kinetic_energy_and_motion": "Cu 45%, S 35%, Ba 18%"}, {"frequency_cm-1": 94, "symmetry": "Au", "allowed_in": "infrared", "gruneisen_parameter": 2.4, "slope_cm-1_per_GPa": 5.6, "kinetic_energy_and_motion": "Cu 47%, S 33%"}, {"frequency_cm-1": 96, "symmetry": "Bg", "allowed_in": "Raman", "gruneisen_parameter": 1.4, "slope_cm-1_per_GPa": 3.4, "kinetic_energy_and_motion": "Cu 63%, S 26%"}, {"frequency_cm-1": 103, "symmetry": "Bu", "allowed_in": "infrared", "gruneisen_parameter": 1.3, "slope_cm-1_per_GPa": 3.3, "kinetic_energy_and_motion": "S 60%, Cu 28%"}, {"frequency_cm-1": 109, "symmetry": "Bg", "allowed_in": "Raman", "gruneisen_parameter": 1.6, "slope_cm-1_per_GPa": 4.5, "kinetic_energy_and_motion": "Cu 49%, Ba 31%, S 16%"}, {"frequency_cm-1": 113, "symmetry": "Bu", "allowed_in": "infrared", "gruneisen_parameter": 1.2, "slope_cm-1_per_GPa": 3.5, "kinetic_energy_and_motion": "Cu 48%, S 41%"}, {"frequency_cm-1": 116, "symmetry": "Au", "allowed_in": "infrared", "gruneisen_parameter": 0.6, "slope_cm-1_per_GPa": 1.8, "kinetic_energy_and_motion": "S 76%"}, {"frequency_cm-1": 118, "symmetry": "Ag", "allowed_in": "Raman", "gruneisen_parameter": 1.0, "slope_cm-1_per_GPa": 3.1, "kinetic_energy_and_motion": "S 59%, Cu 36%"}, {"frequency_cm-1": 118, "symmetry": "Bg", "allowed_in": "Raman", "gruneisen_parameter": 0.8, "slope_cm-1_per_GPa": 2.4, "kinetic_energy_and_motion": "S 65%, Cu 28%"}, {"frequency_cm-1": 134, "symmetry": "Au", "allowed_in": "infrared", "gruneisen_parameter": 1.2, "slope_cm-1_per_GPa": 4.2, "kinetic_energy_and_motion": "Cu 58%, S 39%"}, {"frequency_cm-1": 138, "symmetry": "Ag", "allowed_in": "Raman", "gruneisen_parameter": 0.8, "slope_cm-1_per_GPa": 2.7, "kinetic_energy_and_motion": "Cu 68%, S 31%"}, {"frequency_cm-1": 145, "symmetry": "Au", "allowed_in": "infrared", "gruneisen_parameter": 0.7, "slope_cm-1_per_GPa": 2.7, "kinetic_energy_and_motion": "Cu 51%, S 43%"}, {"frequency_cm-1": 148, "symmetry": "Ag", "allowed_in": "Raman", "gruneisen_parameter": 1.2, "slope_cm-1_per_GPa": 4.4, "kinetic_energy_and_motion": "S 79%"}, {"frequency_cm-1": 156, "symmetry": "Bu", "allowed_in": "infrared", "gruneisen_parameter": 0.9, "slope_cm-1_per_GPa": 3.4, "kinetic_energy_and_motion": "S 41%, Cu 30%, V 29%"}, {"frequency_cm-1": 169, "symmetry": "Bg", "allowed_in": "Raman", "gruneisen_parameter": 0.9, "slope_cm-1_per_GPa": 3.7, "kinetic_energy_and_motion": "S 55%, V 33%"}, {"frequency_cm-1": 185, "symmetry": "Bu", "allowed_in": "infrared", "gruneisen_parameter": 1.05, "slope_cm-1_per_GPa": 4.9, "kinetic_energy_and_motion": "S 45%, Cu 40%, V 15%"}, {"frequency_cm-1": 186, "symmetry": "Ag", "allowed_in": "Raman", "gruneisen_parameter": 0.64, "slope_cm-1_per_GPa": 3.0, "kinetic_energy_and_motion": "S 64%, V 27%"}, {"frequency_cm-1": 188, "symmetry": "Au", "allowed_in": "infrared", "gruneisen_parameter": 0.59, "slope_cm-1_per_GPa": 2.8, "kinetic_energy_and_motion": "S 67%, V 21%"}, {"frequency_cm-1": 206, "symmetry": "Bg", "allowed_in": "Raman", "gruneisen_parameter": 0.57, "slope_cm-1_per_GPa": 3.0, "kinetic_energy_and_motion": "S 46%, Cu 28%, V 26%"}, {"frequency_cm-1": 223, "symmetry": "Au", "allowed_in": "infrared", "gruneisen_parameter": 1.43, "slope_cm-1_per_GPa": 8.1, "kinetic_energy_and_motion": "S 79%, Cu 16%; stretches Cu–S"}, {"frequency_cm-1": 227, "symmetry": "Bg", "allowed_in": "Raman", "gruneisen_parameter": 1.16, "slope_cm-1_per_GPa": 6.6, "kinetic_energy_and_motion": "S 83%, Cu 17%; stretches Cu–S"}, {"frequency_cm-1": 229, "symmetry": "Bu", "allowed_in": "infrared", "gruneisen_parameter": 1.14, "slope_cm-1_per_GPa": 6.6, "kinetic_energy_and_motion": "S 74%, Cu 24%; stretches Cu–S"}, {"frequency_cm-1": 231, "symmetry": "Bu", "allowed_in": "infrared", "gruneisen_parameter": 1.06, "slope_cm-1_per_GPa": 6.2, "kinetic_energy_and_motion": "S 78%, Cu 16%; stretches Cu–S"}, {"frequency_cm-1": 233, "symmetry": "Ag", "allowed_in": "Raman", "gruneisen_parameter": 1.2, "slope_cm-1_per_GPa": 7.1, "kinetic_energy_and_motion": "S 76%, Cu 20%; stretches Cu–S"}, {"frequency_cm-1": 239, "symmetry": "Bg", "allowed_in": "Raman", "gruneisen_parameter": 1.02, "slope_cm-1_per_GPa": 6.2, "kinetic_energy_and_motion": "S 78%, Cu 22%; stretches Cu–S"}, {"frequency_cm-1": 240, "symmetry": "Bu", "allowed_in": "infrared", "gruneisen_parameter": 0.75, "slope_cm-1_per_GPa": 4.6, "kinetic_energy_and_motion": "S 80%, Cu 18%; stretches Cu–S"}, {"frequency_cm-1": 247, "symmetry": "Ag", "allowed_in": "Raman", "gruneisen_parameter": 1.19, "slope_cm-1_per_GPa": 7.5, "kinetic_energy_and_motion": "S 84%, Cu 16%; stretches Cu–S"}, {"frequency_cm-1": 255, "symmetry": "Au", "allowed_in": "infrared", "gruneisen_parameter": 0.65, "slope_cm-1_per_GPa": 4.2, "kinetic_energy_and_motion": "S 84%; stretches Cu–S"}, {"frequency_cm-1": 258, "symmetry": "Bg", "allowed_in": "Raman", "gruneisen_parameter": 1.02, "slope_cm-1_per_GPa": 6.7, "kinetic_energy_and_motion": "S 85%; stretches Cu–S"}, {"frequency_cm-1": 260, "symmetry": "Au", "allowed_in": "infrared", "gruneisen_parameter": 1.08, "slope_cm-1_per_GPa": 7.1, "kinetic_energy_and_motion": "S 92%; stretches Cu–S"}, {"frequency_cm-1": 266, "symmetry": "Ag", "allowed_in": "Raman", "gruneisen_parameter": 0.73, "slope_cm-1_per_GPa": 4.9, "kinetic_energy_and_motion": "S 93%; stretches Cu–S"}, {"frequency_cm-1": 268, "symmetry": "Au", "allowed_in": "infrared", "gruneisen_parameter": 0.51, "slope_cm-1_per_GPa": 3.5, "kinetic_energy_and_motion": "S 89%; stretches Cu–S"}, {"frequency_cm-1": 282, "symmetry": "Bu", "allowed_in": "infrared", "gruneisen_parameter": 0.33, "slope_cm-1_per_GPa": 2.3, "kinetic_energy_and_motion": "S 85%; stretches Cu–S"}, {"frequency_cm-1": 282, "symmetry": "Ag", "allowed_in": "Raman", "gruneisen_parameter": 0.59, "slope_cm-1_per_GPa": 4.2, "kinetic_energy_and_motion": "S 93%; stretches Cu–S"}, {"frequency_cm-1": 285, "symmetry": "Bg", "allowed_in": "Raman", "gruneisen_parameter": 0.44, "slope_cm-1_per_GPa": 3.1, "kinetic_energy_and_motion": "S 90%; stretches Cu–S"}, {"frequency_cm-1": 323, "symmetry": "Bg", "allowed_in": "Raman", "gruneisen_parameter": 0.58, "slope_cm-1_per_GPa": 4.8, "kinetic_energy_and_motion": "S 77%, Cu 21%; stretches Cu–S"}, {"frequency_cm-1": 325, "symmetry": "Au", "allowed_in": "infrared", "gruneisen_parameter": 0.62, "slope_cm-1_per_GPa": 5.1, "kinetic_energy_and_motion": "S 82%, Cu 17%; stretches Cu–S"}, {"frequency_cm-1": 328, "symmetry": "Ag", "allowed_in": "Raman", "gruneisen_parameter": 0.62, "slope_cm-1_per_GPa": 5.1, "kinetic_energy_and_motion": "S 82%, Cu 18%; stretches Cu–S"}, {"frequency_cm-1": 329, "symmetry": "Bu", "allowed_in": "infrared", "gruneisen_parameter": 0.63, "slope_cm-1_per_GPa": 5.3, "kinetic_energy_and_motion": "S 81%, Cu 18%; stretches Cu–S"}, {"frequency_cm-1": 401, "symmetry": "Au", "allowed_in": "infrared", "gruneisen_parameter": 0.28, "slope_cm-1_per_GPa": 2.8, "kinetic_energy_and_motion": "S 98%; stretches V–S"}, {"frequency_cm-1": 405, "symmetry": "Ag", "allowed_in": "Raman", "gruneisen_parameter": 0.3, "slope_cm-1_per_GPa": 3.1, "kinetic_energy_and_motion": "S 98%; stretches V–S"}, {"frequency_cm-1": 451, "symmetry": "Bu", "allowed_in": "infrared", "gruneisen_parameter": 0.3, "slope_cm-1_per_GPa": 3.4, "kinetic_energy_and_motion": "V 50%, S 49%; stretches V–S"}, {"frequency_cm-1": 456, "symmetry": "Bg", "allowed_in": "Raman", "gruneisen_parameter": 0.31, "slope_cm-1_per_GPa": 3.6, "kinetic_energy_and_motion": "S 50%, V 49%; stretches V–S"}, {"frequency_cm-1": 467, "symmetry": "Ag", "allowed_in": "Raman", "gruneisen_parameter": 0.38, "slope_cm-1_per_GPa": 4.5, "kinetic_energy_and_motion": "S 53%, V 47%; stretches V–S"}, {"frequency_cm-1": 474, "symmetry": "Au", "allowed_in": "infrared", "gruneisen_parameter": 0.38, "slope_cm-1_per_GPa": 4.5, "kinetic_energy_and_motion": "S 52%, V 47%; stretches V–S"}, {"frequency_cm-1": 487, "symmetry": "Bu", "allowed_in": "infrared", "gruneisen_parameter": 0.46, "slope_cm-1_per_GPa": 5.6, "kinetic_energy_and_motion": "V 51%, S 48%; stretches V–S"}, {"frequency_cm-1": 489, "symmetry": "Bg", "allowed_in": "Raman", "gruneisen_parameter": 0.43, "slope_cm-1_per_GPa": 5.3, "kinetic_energy_and_motion": "V 51%, S 48%; stretches V–S"}], "bulk_modulus_GPa": 39, "percent_change_of_axes_for_1_percent_of_volume": {"a": 0.32, "b": 0.29, "c": 0.09}}, "structure": {"cell": {"a": 15.148, "b": 8.961, "c": 10.634, "beta": 133.05}, "sites": [["Ba", "8f", 0.1819, 0.0334, 0.0571], ["Cu", "4e", 0, 0.6651, 0.25], ["Cu", "8f", 0.0103, 0.3348, 0.508], ["V", "4e", 0, 0.3609, 0.25], ["S", "8f", 0.1139, 0.5005, 0.9812], ["S", "8f", 0.1214, 0.1871, 0.7399], ["S", "8f", 0.1209, 0.2268, 0.2554]], "relaxed_in": "r²SCAN", "starting_structure": "a calculated one from the Materials Project"}, "ground_state": {"method": "r²SCAN", "program": "dft", "energy_above_hull_meV_per_atom": 23, "magnetic_order": "none"}, "notes_on_the_results": {"notes": ["In its harmonic spectrum, by frozen waves, a mode at Γ or on the zone's boundary is too soft, beside the calculation's noise, to be sure of its frequency or that it's real."]}, "run_times": {"this_property": ["r²SCAN relaxation in a fixed cell, 9 runs (24 atoms, 96 k-points): from 28 s (2 steps) to 78 s (6 steps) on 16 vCPUs (AMD EPYC), summing to 6.6 min.", "r²SCAN DFPT Γ-point phonons with their ground state, 4 runs (24 atoms): from 2.4 min (45 k-points) to 12 min (180 k-points) on 16 vCPUs, summing to 27 min.", "Together these used 8.9 vCPU-hours."]}}